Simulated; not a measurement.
{"formula": "Hf3Mn2In3", "space_group": "P-62m", "property": "relaxed structure and formation energy", "method": {"name": "r²SCAN", "program": "dft", "known_error": "On magnetic metals in our tests, it missed measured formation enthalpies by 0.08 eV per atom and volumes by 2% on average. Its competing phases and elements may have used any of our builds. Put on one zero, their energies agreed within 0.13 meV per atom in nine of ten, but about one magnetic run in fifty ended in another state."}, "notes": ["A learned potential took the relaxation's first steps, and DFT finished it. No distortion of lower symmetry was looked for, except any that an order of spins or orbitals brings, so the crystal may be unstable against one.", "The values with spin–orbit coupling rest on a further run, with no atom moved and the spins started along c. All the others leave it out.", "The hull is built from a list of measured and predicted phases of these elements, in the same method. Most of those were relaxed by a learned potential and then loosely by DFT, which in a few left the potential's cell as it was.", "In our tests the cohesive energies of 22 transition metals missed by 0.4 eV per atom on average, and a compound carries its elements' errors in proportion.", "The states at the Fermi level are averaged over about 0.1 eV.", "Our list of phases has no other structure of this formula, so none was compared.", "r²SCAN can give a metal moments that are too large, or that the real one lacks, and can choose the wrong order."], "structure": {"cell": {"a": 7.41, "c": 3.323}, "sites": [["Hf", "3f", 0.4158, 0, 0], ["Mn", "2d", "1/3", "2/3", 0.5], ["In", "3g", 0.7622, 0, 0.5]], "relaxed_in": "r²SCAN", "before_relaxation": {"source": "a calculated one from the Alexandria database", "space_group": "P-62m", "cell": {"a": 7.343, "c": 3.345}, "sites": [["Hf", "3f", 0.4215, 0, 0], ["Mn", "2d", "1/3", "2/3", 0.5], ["In", "3g", 0.7632, 0, 0.5]]}}, "values": {"formation_energy_eV_per_atom": -0.182, "energy_above_hull_meV_per_atom": 49, "cohesive_energy_eV_per_atom": 4.27, "band_gap_eV": 0.0, "states_at_fermi_level_per_eV_per_atom": 0.53, "unenhanced_sommerfeld_coefficient_mJ_per_K2_per_mol_of_atoms": 1.24, "density_g_per_cm3": 10.4, "volume_Å3_per_atom": 19.75, "magnetic_order": "ferromagnetic", "kind_of_order_is_decided_in_this_method": true, "net_moment_μB_per_formula_unit": 4.87, "formation_energy_with_spin_orbit_eV_per_atom": -0.187, "band_gap_with_spin_orbit_eV": 0.0, "states_at_fermi_level_with_spin_orbit_per_eV_per_atom": 0.53, "dimensions_of_bonding": 3, "is_polar": false, "nearest_neighbours_Å": {"Hf–Mn": 2.78, "Mn–In": 2.89}, "neighbours": {"Hf": "4 Mn at 2.78 Å, 6 In (2 at 3.06 and 4 at 3.15 Å) and 2 Hf at 3.32 Å", "Mn": "6 Hf at 2.78 Å and 3 In at 2.89 Å", "In": "2 Mn at 2.89 Å, 4 In (2 at 3.05 and 2 at 3.32 Å) and 6 Hf (2 at 3.06 and 4 at 3.15 Å)"}, "shortest_distances_of_other_pairs_Å": {"Mn–Mn": 3.32}, "lowest_mixture_of_other_formulas": [{"formula": "HfMn2", "space_group": "P6_3/mmc", "share_of_atoms": 0.375, "formation_energy_eV_per_atom": -0.192, "structure_is_from": "the Materials Project"}, {"formula": "HfIn", "space_group": "P4/mmm", "share_of_atoms": 0.333, "formation_energy_eV_per_atom": -0.257, "structure_is_by_analogy": true}, {"formula": "Hf2In5", "space_group": "P4/mbm", "share_of_atoms": 0.292, "formation_energy_eV_per_atom": -0.251, "structure_is_from": "the Materials Project"}], "energy_above_that_mixture_meV_per_atom": 49}, "notes_on_the_results": {"notes": ["The formation energy is relative to hcp Hf, antiferromagnetic δ-Mn (lower in r²SCAN than its usual form) and tetragonal In."]}, "run_times": {"relaxation_and_ground_state": ["The learned potential PET-OMat, first guess at the structure, which DFT may not use (8 atoms): 8 s on 4 vCPUs (Intel Xeon).", "r²SCAN single point, 2 runs (8 atoms, spin-polarised): 33 s (112 k-points) and 78 s (324 k-points, light settings) on 4 vCPUs.", "r²SCAN relaxation, 4 runs (spin-polarised): from 13 s (8 atoms, 275 k-points, 6 steps) to 1.9 min (16 atoms, 128 k-points, 5 steps) on 16 vCPUs, summing to 3.5 min.", "r²SCAN single point, 7 runs (spin-polarised): from 21 s (8 atoms, 432 k-points, light settings) to 46 s (16 atoms, 162 k-points, light settings) on 4 vCPUs, summing to 4.1 min.", "r²SCAN single point, 7 runs (spin-polarised): from 20 s to 93 s (both of those: 16 atoms, 216 k-points, light settings) on 16 vCPUs, summing to 5.0 min.", "r²SCAN single point with band energies (8 atoms, 735 k-points, bands at 144 k-points, spin-polarised): 20 s on 16 vCPUs (AMD EPYC).", "r²SCAN single point with density of states (8 atoms, 144 k-points, 1,152-point k-mesh for the density of states, spin-polarised): 10 s on 16 vCPUs (AMD EPYC).", "r²SCAN+SOC single point with density of states (8 atoms, 144 k-points, 1,152-point k-mesh for the density of states): 30 s on 16 vCPUs (AMD EPYC).", "Together these used 2.9 vCPU-hours."]}}